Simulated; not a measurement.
{"formula": "BaMgMnF7", "space_group": "P2_1/c", "property": "surface energy and band edges", "of": {"face": "(0 1 0)", "termination": "F, with F (out of 3 F) at 0.12 Å, 2 F (out of 3 F) at 0.98 Å and Mg at 1.57 Å beneath it as cut"}, "method": {"name": "r²SCAN+U (U = 1.7 eV on Mn) on a slab, with HSE06 for the band edges that are marked so", "program": "dft", "known_error": "Magnets with a gap are untested, and on ten faces of other crystals ionisation energies were on average 0.8 eV too low in r²SCAN and 0.4 eV off in HSE06, and up to 1.7 and 1.1 too low. No slab in those tests had a U."}, "notes": ["The slab was started in the crystal's magnetic order, and no other was tried at the face.", "The moments are sizes, for each element's outermost atoms, however deep those lie. Each is within a sphere whose radius is about 0.4 of its atom's shortest bond, so a change in that bond at the face changes the value by that alone.", "The cut isn't flat, but goes round some atoms.", "The cut breaks 15.0 Ba–F (2.59 to 3.00 Å), 3.8 Mg–F (2.00 Å) and 3.8 Mn–F (2.03 Å) bonds per nm², for the two new faces together.", "The slab is bare and stoichiometric. A learned potential (PET-OMat) chose its cut and starting positions, from which r²SCAN+U relaxed it, with its middle held. A reconstruction may have been missed.", "The remaining notes are on the crystal's structure and ground state.", "In our tests on five chlorides and bromides, the gap in r²SCAN with a U was up to 1.5 eV too narrow. We have tested no fluoride, whose gap may be several eV too narrow.", "r²SCAN+U can choose the wrong magnetic order, or give one to a crystal that really has none."], "caution": "Some of these results are doubtful; see the notes after them.", "values": {"surface_energy_J_per_m2": 0.68, "ionisation_energy_eV": 8.24, "electron_affinity_eV": 6.42, "ionisation_energy_hse06_eV": 9.39, "electron_affinity_hse06_eV": 5.79, "gap_at_face_eV": 1.82, "tensile_surface_stress_averaged_over_directions_N_per_m": 0.4, "outer_atoms_move_out_from_slab_middle_A": {"F": -1.41}, "moment_within_spheres_of_topmost_atoms_μB": {"Mn": 3.15}, "their_moment_within_spheres_in_the_crystal_μB": {"Mn": 3.24}}, "structure": {"cell": {"a": 5.669, "b": 9.817, "c": 9.404, "beta": 93.68}, "sites": [["Ba", "4e", 0.2283, 0.1846, 0.4988], ["Mg", "4e", 0.1938, 0.6014, 0.3106], ["Mn", "4e", 0.3082, 0.611, 0.6888], ["F", "4e", 0.0239, 0.7225, 0.7576], ["F", "4e", 0.1192, 0.5404, 0.1224], ["F", "4e", 0.1265, 0.0459, 0.1326], ["F", "4e", 0.2426, 0.6861, 0.509], ["F", "4e", 0.3698, 0.0583, 0.8753], ["F", "4e", 0.3842, 0.5431, 0.8642], ["F", "4e", 0.469, 0.7182, 0.2537]], "relaxed_in": "r²SCAN+U (U = 1.7 eV on Mn)", "starting_structure": "a calculated one from the Materials Project", "slab": {"atoms": 120, "thickness_A": 29.5, "surface_cell": {"a": 5.67, "b": 9.4, "gamma": 93.7}}}, "ground_state": {"method": "r²SCAN+U", "program": "dft", "energy_above_hull_meV_per_atom": 15, "magnetic_order": "ferromagnetic", "kind_of_order_is_decided_in_this_method": false}, "notes_on_the_results": {"notes": ["Relaxing moves F atoms by up to 2.0 Å, so the values are of a face that has rearranged, and may no longer end as it was cut.", "In HSE06 the crystal and the slab may have their open shells in different states, so its band edges are less sure.", "In the slab's middle, the orbitals that have a U started from the crystal's own filling. Near its faces they went on from a thinner slab's, which had started from that too. The free atoms were slightly shaken. Some or all of the outer Mn ions ended in another filling than the crystal's. The outer ions' other fillings weren't searched, and one may lie lower.", "Another cut of this face gives 0.7 J/m².", "The remaining notes are on the crystal's structure and ground state.", "The magnetic order is undecided, since the lowest states are too close to rank with confidence.", "The gap depends on the order: in r²SCAN+U and on the same k-points, another state, with opposed spins and no net moment, has a gap that is 0.08 eV wider."]}, "run_times": {"this_property": ["The learned potential PET-OMat, first guess at the structure, which DFT may not use (40 atoms): 14 s on 4 vCPUs (AMD EPYC).", "The learned potential PET-OMat, screening and relaxations of candidate slabs, 7 runs: from 10 s (at most 96 atoms) to 16 min (at most 200 atoms, 11 faces) on 16 vCPUs (AMD EPYC), summing to 30 min.", "r²SCAN+U relaxation in a fixed cell, 15 runs (spin-polarised): from 60 s (40 atoms, 28 k-points, 6 steps) to 22 min (120 atoms, 4 k-points, cell with vacuum, 24 steps) on 16 vCPUs, summing to 2.1 h.", "r²SCAN+U relaxation in a fixed cell (240 atoms, 6 k-points, spin-polarised, cell with vacuum, 9 steps): 38 min on 32 vCPUs (Intel Xeon).", "r²SCAN+U single point, 21 runs (spin-polarised): from 24 s (40 atoms, 36 k-points) to 22 min (240 atoms, 6 k-points, cell with vacuum) on 16 vCPUs, summing to 1.7 h.", "r²SCAN+U single point with band energies, 7 runs (spin-polarised): from 17 s (40 atoms, 16 k-points, bands at 1 k-point) to 55 min (240 atoms, 6 k-points, bands at 10 k-points, cell with vacuum) on 16 vCPUs, summing to 2.8 h.", "HSE06 single point with band energies (40 atoms, 16 k-points, bands at 3 k-points, spin-polarised): 77 s on 32 vCPUs (Intel Xeon).", "HSE06 single point, 4 runs (spin-polarised, cell with vacuum): from 65 min to 1.8 h (both of those: 120 atoms, 2 k-points) on 32 vCPUs, summing to 5.8 h.", "HSE06 single point, out of memory (160 atoms, 2 k-points, spin-polarised, cell with vacuum): 31 s on 16 vCPUs (Intel Xeon).", "Together these used 320 vCPU-hours.", "These runs were for 6 cuts of its faces together."]}}